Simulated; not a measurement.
{"series": "On LaF₃(0001), HL hands one L to one La atom, and leaves with one of the surface's halogen atoms", "what_changes": "the ligand L", "about": "These values are gathered from the members' own records, and the series may have further members that aren't given here. A pair of members is compared in the methods that have both. The methods disagree on it if two put it in opposite orders, each by more than any stated margin, and it's otherwise too close to tell if one is within that margin. Signs are counted likewise. A percentage is null where the mean size is within the margin. Agreement between methods doesn't show that they're right.", "quantities": [{"quantity": "the barrier from the lowest earlier minimum on the surface to the saddle, in eV", "methods_and_checks": ["A model of a step in thermal atomic layer etching. Materials and reagents are varied systematically, so this pair needn't be a known or workable etch. A star marks what is bound to the surface. Each gas is the one written molecule, though some would condense or form dimers, as those of Al and Ga do strongly. Plane-wave PAW DFT on slabs in the DFT code, with no zero-point terms. A learned potential proposed the structures, r²SCAN+rVV10 converged them, and any other method is a single point on those. This sort missed our check against the temperatures at which chlorosilanes begin to exchange Cl for F on fluoride powders, which tests only an order. Over 14 cases, the path's highest point over the free reagent in r²SCAN+rVV10 put 16 of 22 like pairs (73%) in the measured order, where the mark was 75% and chance gives 50%. No other reagent or sort of surface was tested. Si(CH₃)₄, which doesn't react, lay above SiCl₄ on 5 of the 5 fluorides that have both values, where the mark was 5 of 6. No single step's measured barrier was found. RPBE has no dispersion term, so can put a state that dispersion binds, as it does a large adsorbed molecule, far too high. The methods' agreement is therefore also counted without it. A search with twice the effort and another seed led DFT to a highest saddle or a product over 0.1 eV lower in 8 of 28 repeated cases (by up to 1.19 eV), and to another sort of outcome in 3. On bare oxides alone, it found a lower one in 4 of 7. "], "members": [{"member": "Br", "note": "F* + HBr → Br* + HF. H goes to a bridging F of the same La atom. In r²SCAN+rVV10 this path's own products lie 0.2 eV above the saddle.", "r²SCAN+rVV10": 0.06, "HSE06-D3(BJ)": 0.05, "rev-vdW-DF2": 0.13, "RPBE": 0.18, "ωB97M-V": 0.06}, {"member": "CF₃COO", "note": "F* + CF₃COOH → CF₃COO* + HF. H goes to a bridging F that isn't bonded to that La atom. In r²SCAN+rVV10 this path's own products lie 0.4 eV above the saddle. Only a part of the step has a saddle."}, {"member": "Cl", "note": "F* + HCl → Cl* + HF. H goes to a bridging F of the same La atom. In r²SCAN+rVV10 this path's own products lie 0.3 eV above the saddle.", "r²SCAN+rVV10": 0.14, "HSE06-D3(BJ)": 0.15, "rev-vdW-DF2": 0.2, "RPBE": 0.26, "ωB97M-V": 0.17}, {"member": "HCOO", "note": "F* + HCOOH → HCOO* + HF. H goes to a bridging F that isn't bonded to that La atom. In r²SCAN+rVV10 this path's own products lie 0.5 eV above the saddle. Its own record lists a doubt. Its saddle is very loose, or another motion's.", "r²SCAN+rVV10": 0.48, "HSE06-D3(BJ)": 0.5, "rev-vdW-DF2": 0.52, "RPBE": 0.76, "ωB97M-V": 0.5}, {"member": "I", "note": "F* + HI → I* + HF. H goes to a bridging F that isn't bonded to that La atom. The H–F bond is already made at the path's start, and its forming may have a barrier. In r²SCAN+rVV10 this path's own products lie 0.2 eV above the saddle. Its own record lists a doubt. Its saddle is very loose, or another motion's.", "r²SCAN+rVV10": 0.02, "HSE06-D3(BJ)": 0.01, "rev-vdW-DF2": 0.06, "RPBE": 0.1, "ωB97M-V": -0.01}, {"member": "acac", "note": "F* + Hacac → acac* + HF. acac is acetylacetonate. H goes to a bridging F of the same La atom. The path starts after a move of one of the surface's F, whose barrier is unknown. In r²SCAN+rVV10 this path's own products lie 0.7 eV above the saddle. No path was converged up to one of its minima, so a higher saddle may lie there. Its own record lists a doubt.", "r²SCAN+rVV10": 1.05, "HSE06-D3(BJ)": 0.93, "rev-vdW-DF2": 0.91, "RPBE": 0.74, "ωB97M-V": 1.05}, {"member": "hfac", "note": "F* + Hhfac → hfac* + HF. hfac is hexafluoroacetylacetonate. H goes to a bridging F of the same La atom. Its path's highest saddle is another motion's."}], "agreement": {"margin": 0.03, "all methods but RPBE": {"on_each_member's_sign": {"agree": 4, "disagree": 0, "too_close_to_tell": 1}, "on_each_pair's_order": {"agree": 10, "disagree": 0}}, "all methods": {"on_each_member's_sign": {"agree": 4, "disagree": 0, "too_close_to_tell": 1}, "on_each_pair's_order": {"agree": 9, "disagree": 0, "too_close_to_tell": 1}}, "HSE06-D3(BJ) against r²SCAN+rVV10": {"on_each_member's_sign": {"agree": 4, "disagree": 0, "too_close_to_tell": 1}, "on_each_pair's_order": {"agree": 10, "disagree": 0}, "mean_difference": -0.022, "mean_absolute_difference_as_percent_of_the_mean_size": 9.7, "mean_absolute_difference_in_changes_between_members_as_percent_of_their_mean_size": 12.1}, "rev-vdW-DF2 against r²SCAN+rVV10": {"on_each_member's_sign": {"agree": 4, "disagree": 0, "too_close_to_tell": 1}, "on_each_pair's_order": {"agree": 10, "disagree": 0}, "mean_difference": 0.014, "mean_absolute_difference_as_percent_of_the_mean_size": 20.0, "mean_absolute_difference_in_changes_between_members_as_percent_of_their_mean_size": 17.7}, "ωB97M-V against r²SCAN+rVV10": {"on_each_member's_sign": {"agree": 4, "disagree": 0, "too_close_to_tell": 1}, "on_each_pair's_order": {"agree": 10, "disagree": 0}, "mean_difference": 0.004, "mean_absolute_difference_as_percent_of_the_mean_size": 4.6, "mean_absolute_difference_in_changes_between_members_as_percent_of_their_mean_size": 5.6}, "RPBE against r²SCAN+rVV10": {"on_each_member's_sign": {"agree": 4, "disagree": 0, "too_close_to_tell": 1}, "on_each_pair's_order": {"agree": 9, "disagree": 0, "too_close_to_tell": 1}, "mean_difference": 0.058, "mean_absolute_difference_as_percent_of_the_mean_size": 52.0, "mean_absolute_difference_in_changes_between_members_as_percent_of_their_mean_size": 49.2}}}, {"quantity": "the largest rise on the whole way from the reactants to the products, any desorption included, in eV", "methods_and_checks": ["A model of a step in thermal atomic layer etching. Materials and reagents are varied systematically, so this pair needn't be a known or workable etch. A star marks what is bound to the surface. Each gas is the one written molecule, though some would condense or form dimers, as those of Al and Ga do strongly. Plane-wave PAW DFT on slabs in the DFT code, with no zero-point terms. A learned potential proposed the structures, r²SCAN+rVV10 converged them, and any other method is a single point on those. This sort missed our check against the temperatures at which chlorosilanes begin to exchange Cl for F on fluoride powders, which tests only an order. Over 14 cases, the path's highest point over the free reagent in r²SCAN+rVV10 put 16 of 22 like pairs (73%) in the measured order, where the mark was 75% and chance gives 50%. No other reagent or sort of surface was tested. Si(CH₃)₄, which doesn't react, lay above SiCl₄ on 5 of the 5 fluorides that have both values, where the mark was 5 of 6. No single step's measured barrier was found. RPBE has no dispersion term, so can put a state that dispersion binds, as it does a large adsorbed molecule, far too high. The methods' agreement is therefore also counted without it. A search with twice the effort and another seed led DFT to a highest saddle or a product over 0.1 eV lower in 8 of 28 repeated cases (by up to 1.19 eV), and to another sort of outcome in 3. On bare oxides alone, it found a lower one in 4 of 7. "], "members": [{"member": "Br", "note": "F* + HBr → Br* + HF. H goes to a bridging F of the same La atom. In r²SCAN+rVV10 this path's own products lie 0.2 eV above the saddle. In r²SCAN+rVV10 it is the leaving molecule's desorption (with any later settling of the surface), after the exchange, from the most strongly bound state that a separate search found, into which no path was calculated. Along the path alone it's 0.57 eV.", "r²SCAN+rVV10": 0.88, "HSE06-D3(BJ)": 0.79, "rev-vdW-DF2": 0.76, "RPBE": 0.39, "ωB97M-V": 0.8}, {"member": "CF₃COO", "note": "F* + CF₃COOH → CF₃COO* + HF. H goes to a bridging F that isn't bonded to that La atom. In r²SCAN+rVV10 this path's own products lie 0.4 eV above the saddle. Only a part of the step has a saddle, so this path may rise further. Its own record lists a doubt. It counts from the gas bound at another site.", "r²SCAN+rVV10": 0.88, "HSE06-D3(BJ)": 0.75, "rev-vdW-DF2": 0.77, "RPBE": 0.57, "ωB97M-V": 0.76}, {"member": "Cl", "note": "F* + HCl → Cl* + HF. H goes to a bridging F of the same La atom. In r²SCAN+rVV10 this path's own products lie 0.3 eV above the saddle. In r²SCAN+rVV10 it is the leaving molecule's desorption (with any later settling of the surface), after the exchange, from the most strongly bound state that a separate search found, into which no path was calculated. Along the path alone it's 0.55 eV.", "r²SCAN+rVV10": 0.84, "HSE06-D3(BJ)": 0.75, "rev-vdW-DF2": 0.72, "RPBE": 0.35, "ωB97M-V": 0.75}, {"member": "HCOO", "note": "F* + HCOOH → HCOO* + HF. H goes to a bridging F that isn't bonded to that La atom. In r²SCAN+rVV10 this path's own products lie 0.5 eV above the saddle. Its own record lists a doubt.", "r²SCAN+rVV10": 1.02, "HSE06-D3(BJ)": 0.91, "rev-vdW-DF2": 0.93, "RPBE": 0.77, "ωB97M-V": 0.92}, {"member": "I", "note": "F* + HI → I* + HF. H goes to a bridging F that isn't bonded to that La atom. The H–F bond is already made at the path's start, and its forming may have a barrier. In r²SCAN+rVV10 this path's own products lie 0.2 eV above the saddle. In r²SCAN+rVV10 it is the leaving molecule's desorption (with any later settling of the surface), after the exchange, from the most strongly bound state that a separate search found, into which no path was calculated. Along the path alone it's 0.56 eV. Its own record lists a doubt.", "r²SCAN+rVV10": 0.67, "HSE06-D3(BJ)": 0.59, "rev-vdW-DF2": 0.57, "RPBE": 0.3, "ωB97M-V": 0.61}, {"member": "acac", "note": "F* + Hacac → acac* + HF. acac is acetylacetonate. H goes to a bridging F of the same La atom. The path starts after a move of one of the surface's F, whose barrier is unknown. In r²SCAN+rVV10 this path's own products lie 0.7 eV above the saddle. No path was converged up to one of its minima, so a higher saddle may lie there. Its path ends far above the lowest product."}, {"member": "hfac", "note": "F* + Hhfac → hfac* + HF. hfac is hexafluoroacetylacetonate. H goes to a bridging F of the same La atom. A rearrangement probably hides the desorption's cost, so it may be far too low. Its own record lists a doubt. It counts from the gas bound at another site.", "r²SCAN+rVV10": 0.88, "HSE06-D3(BJ)": 0.78, "rev-vdW-DF2": 0.78, "RPBE": 1.1, "ωB97M-V": 0.85}], "agreement": {"margin": 0.03, "all methods but RPBE": {"on_each_member's_sign": {"agree": 6, "disagree": 0}, "on_each_pair's_order": {"agree": 10, "disagree": 0, "too_close_to_tell": 5}}, "all methods": {"on_each_member's_sign": {"agree": 6, "disagree": 0}, "on_each_pair's_order": {"agree": 9, "disagree": 2, "too_close_to_tell": 4}}, "HSE06-D3(BJ) against r²SCAN+rVV10": {"on_each_member's_sign": {"agree": 6, "disagree": 0}, "on_each_pair's_order": {"agree": 10, "disagree": 0, "too_close_to_tell": 5}, "mean_difference": -0.1, "mean_absolute_difference_as_percent_of_the_mean_size": 11.6, "mean_absolute_difference_in_changes_between_members_as_percent_of_their_mean_size": 17.1}, "rev-vdW-DF2 against r²SCAN+rVV10": {"on_each_member's_sign": {"agree": 6, "disagree": 0}, "on_each_pair's_order": {"agree": 12, "disagree": 0, "too_close_to_tell": 3}, "mean_difference": -0.107, "mean_absolute_difference_as_percent_of_the_mean_size": 12.4, "mean_absolute_difference_in_changes_between_members_as_percent_of_their_mean_size": 11.8}, "ωB97M-V against r²SCAN+rVV10": {"on_each_member's_sign": {"agree": 6, "disagree": 0}, "on_each_pair's_order": {"agree": 11, "disagree": 0, "too_close_to_tell": 4}, "mean_difference": -0.08, "mean_absolute_difference_as_percent_of_the_mean_size": 9.3, "mean_absolute_difference_in_changes_between_members_as_percent_of_their_mean_size": 31.0}, "RPBE against r²SCAN+rVV10": {"on_each_member's_sign": {"agree": 6, "disagree": 0}, "on_each_pair's_order": {"agree": 11, "disagree": 1, "too_close_to_tell": 3}, "mean_difference": -0.282, "mean_absolute_difference_as_percent_of_the_mean_size": 41.2, "mean_absolute_difference_in_changes_between_members_as_percent_of_their_mean_size": 231.6}}}, {"quantity": "the saddle's energy from the gas, in eV", "methods_and_checks": ["A model of a step in thermal atomic layer etching. Materials and reagents are varied systematically, so this pair needn't be a known or workable etch. A star marks what is bound to the surface. Each gas is the one written molecule, though some would condense or form dimers, as those of Al and Ga do strongly. Plane-wave PAW DFT on slabs in the DFT code, with no zero-point terms. A learned potential proposed the structures, r²SCAN+rVV10 converged them, and any other method is a single point on those. This sort missed our check against the temperatures at which chlorosilanes begin to exchange Cl for F on fluoride powders, which tests only an order. Over 14 cases, the path's highest point over the free reagent in r²SCAN+rVV10 put 16 of 22 like pairs (73%) in the measured order, where the mark was 75% and chance gives 50%. No other reagent or sort of surface was tested. Si(CH₃)₄, which doesn't react, lay above SiCl₄ on 5 of the 5 fluorides that have both values, where the mark was 5 of 6. No single step's measured barrier was found. RPBE has no dispersion term, so can put a state that dispersion binds, as it does a large adsorbed molecule, far too high. The methods' agreement is therefore also counted without it. A search with twice the effort and another seed led DFT to a highest saddle or a product over 0.1 eV lower in 8 of 28 repeated cases (by up to 1.19 eV), and to another sort of outcome in 3. On bare oxides alone, it found a lower one in 4 of 7. "], "members": [{"member": "Br", "note": "F* + HBr → Br* + HF. H goes to a bridging F of the same La atom. In r²SCAN+rVV10 this path's own products lie 0.2 eV above the saddle.", "r²SCAN+rVV10": -0.45, "HSE06-D3(BJ)": -0.48, "rev-vdW-DF2": -0.3, "RPBE": 0.19, "ωB97M-V": -0.37}, {"member": "CF₃COO", "note": "F* + CF₃COOH → CF₃COO* + HF. H goes to a bridging F that isn't bonded to that La atom. In r²SCAN+rVV10 this path's own products lie 0.4 eV above the saddle. Only a part of the step has a saddle."}, {"member": "Cl", "note": "F* + HCl → Cl* + HF. H goes to a bridging F of the same La atom. In r²SCAN+rVV10 this path's own products lie 0.3 eV above the saddle.", "r²SCAN+rVV10": -0.42, "HSE06-D3(BJ)": -0.4, "rev-vdW-DF2": -0.29, "RPBE": 0.19, "ωB97M-V": -0.34}, {"member": "HCOO", "note": "F* + HCOOH → HCOO* + HF. H goes to a bridging F that isn't bonded to that La atom. In r²SCAN+rVV10 this path's own products lie 0.5 eV above the saddle. Its own record lists a doubt. Its saddle is very loose, or another motion's.", "r²SCAN+rVV10": -0.54, "HSE06-D3(BJ)": -0.45, "rev-vdW-DF2": -0.35, "RPBE": 0.4, "ωB97M-V": -0.48}, {"member": "I", "note": "F* + HI → I* + HF. H goes to a bridging F that isn't bonded to that La atom. The H–F bond is already made at the path's start, and its forming may have a barrier. In r²SCAN+rVV10 this path's own products lie 0.2 eV above the saddle. Its own record lists a doubt. Its saddle is very loose, or another motion's.", "r²SCAN+rVV10": -0.36, "HSE06-D3(BJ)": -0.46, "rev-vdW-DF2": -0.2, "RPBE": 0.3, "ωB97M-V": -0.29}, {"member": "acac", "note": "F* + Hacac → acac* + HF. acac is acetylacetonate. H goes to a bridging F of the same La atom. The path starts after a move of one of the surface's F, whose barrier is unknown. In r²SCAN+rVV10 this path's own products lie 0.7 eV above the saddle. No path was converged up to one of its minima, so a higher saddle may lie there. Its own record lists a doubt.", "r²SCAN+rVV10": -0.25, "HSE06-D3(BJ)": -0.35, "rev-vdW-DF2": -0.15, "RPBE": 0.78, "ωB97M-V": -0.32}, {"member": "hfac", "note": "F* + Hhfac → hfac* + HF. hfac is hexafluoroacetylacetonate. H goes to a bridging F of the same La atom. Its path's highest saddle is another motion's."}], "agreement": {"margin": 0.03, "all methods but RPBE": {"on_each_member's_sign": {"agree": 5, "disagree": 0}, "on_each_pair's_order": {"agree": 3, "disagree": 1, "too_close_to_tell": 6}}, "all methods": {"on_each_member's_sign": {"agree": 0, "disagree": 5}, "on_each_pair's_order": {"agree": 2, "disagree": 4, "too_close_to_tell": 4}}, "HSE06-D3(BJ) against r²SCAN+rVV10": {"on_each_member's_sign": {"agree": 5, "disagree": 0}, "on_each_pair's_order": {"agree": 5, "disagree": 1, "too_close_to_tell": 4}, "mean_difference": -0.024, "mean_absolute_difference_as_percent_of_the_mean_size": 16.8, "mean_absolute_difference_in_changes_between_members_as_percent_of_their_mean_size": 74.6}, "rev-vdW-DF2 against r²SCAN+rVV10": {"on_each_member's_sign": {"agree": 5, "disagree": 0}, "on_each_pair's_order": {"agree": 9, "disagree": 0, "too_close_to_tell": 1}, "mean_difference": 0.146, "mean_absolute_difference_as_percent_of_the_mean_size": 36.1, "mean_absolute_difference_in_changes_between_members_as_percent_of_their_mean_size": 31.3}, "ωB97M-V against r²SCAN+rVV10": {"on_each_member's_sign": {"agree": 5, "disagree": 0}, "on_each_pair's_order": {"agree": 7, "disagree": 0, "too_close_to_tell": 3}, "mean_difference": 0.044, "mean_absolute_difference_as_percent_of_the_mean_size": 17.8, "mean_absolute_difference_in_changes_between_members_as_percent_of_their_mean_size": 47.8}, "RPBE against r²SCAN+rVV10": {"on_each_member's_sign": {"agree": 0, "disagree": 5}, "on_each_pair's_order": {"agree": 6, "disagree": 3, "too_close_to_tell": 1}, "mean_difference": 0.776, "mean_absolute_difference_as_percent_of_the_mean_size": 192.1, "mean_absolute_difference_in_changes_between_members_as_percent_of_their_mean_size": 170.1}}}, {"quantity": "the adsorption energy, in eV", "methods_and_checks": ["A model of a step in thermal atomic layer etching. Materials and reagents are varied systematically, so this pair needn't be a known or workable etch. A star marks what is bound to the surface. Each gas is the one written molecule, though some would condense or form dimers, as those of Al and Ga do strongly. Plane-wave PAW DFT on slabs in the DFT code, with no zero-point terms. A learned potential proposed the structures, r²SCAN+rVV10 converged them, and any other method is a single point on those. This sort missed our check against the temperatures at which chlorosilanes begin to exchange Cl for F on fluoride powders, which tests only an order. Over 14 cases, the path's highest point over the free reagent in r²SCAN+rVV10 put 16 of 22 like pairs (73%) in the measured order, where the mark was 75% and chance gives 50%. No other reagent or sort of surface was tested. Si(CH₃)₄, which doesn't react, lay above SiCl₄ on 5 of the 5 fluorides that have both values, where the mark was 5 of 6. No single step's measured barrier was found. RPBE has no dispersion term, so can put a state that dispersion binds, as it does a large adsorbed molecule, far too high. The methods' agreement is therefore also counted without it. A search with twice the effort and another seed led DFT to a highest saddle or a product over 0.1 eV lower in 8 of 28 repeated cases (by up to 1.19 eV), and to another sort of outcome in 3. On bare oxides alone, it found a lower one in 4 of 7. "], "members": [{"member": "Br", "note": "F* + HBr → Br* + HF.", "r²SCAN+rVV10": -0.52, "HSE06-D3(BJ)": -0.53, "rev-vdW-DF2": -0.42, "RPBE": 0.01, "ωB97M-V": -0.43}, {"member": "CF₃COO", "note": "F* + CF₃COOH → CF₃COO* + HF. Its own record lists a doubt.", "r²SCAN+rVV10": -1.15, "HSE06-D3(BJ)": -1.01, "rev-vdW-DF2": -0.92, "RPBE": -0.03, "ωB97M-V": -1.09}, {"member": "Cl", "note": "F* + HCl → Cl* + HF.", "r²SCAN+rVV10": -0.56, "HSE06-D3(BJ)": -0.55, "rev-vdW-DF2": -0.48, "RPBE": -0.07, "ωB97M-V": -0.51}, {"member": "HCOO", "note": "F* + HCOOH → HCOO* + HF. Its own record lists a doubt.", "r²SCAN+rVV10": -1.02, "HSE06-D3(BJ)": -0.96, "rev-vdW-DF2": -0.87, "RPBE": -0.35, "ωB97M-V": -0.98}, {"member": "I", "note": "F* + HI → I* + HF. Its own record lists a doubt.", "r²SCAN+rVV10": -0.38, "HSE06-D3(BJ)": -0.47, "rev-vdW-DF2": -0.25, "RPBE": 0.2, "ωB97M-V": -0.28}, {"member": "acac", "note": "F* + Hacac → acac* + HF. acac is acetylacetonate. Its own record lists a doubt.", "r²SCAN+rVV10": -1.3, "HSE06-D3(BJ)": -1.28, "rev-vdW-DF2": -1.06, "RPBE": 0.03, "ωB97M-V": -1.38}, {"member": "hfac", "note": "F* + Hhfac → hfac* + HF. hfac is hexafluoroacetylacetonate. Its own record lists a doubt.", "r²SCAN+rVV10": -1.23, "HSE06-D3(BJ)": -1.07, "rev-vdW-DF2": -0.89, "RPBE": 0.42, "ωB97M-V": -1.27}], "agreement": {"margin": 0.03, "all methods but RPBE": {"on_each_member's_sign": {"agree": 7, "disagree": 0}, "on_each_pair's_order": {"agree": 18, "disagree": 0, "too_close_to_tell": 3}}, "all methods": {"on_each_member's_sign": {"agree": 2, "disagree": 2, "too_close_to_tell": 3}, "on_each_pair's_order": {"agree": 9, "disagree": 10, "too_close_to_tell": 2}}, "HSE06-D3(BJ) against r²SCAN+rVV10": {"on_each_member's_sign": {"agree": 7, "disagree": 0}, "on_each_pair's_order": {"agree": 20, "disagree": 0, "too_close_to_tell": 1}, "mean_difference": 0.0414, "mean_absolute_difference_as_percent_of_the_mean_size": 8.0, "mean_absolute_difference_in_changes_between_members_as_percent_of_their_mean_size": 23.1}, "rev-vdW-DF2 against r²SCAN+rVV10": {"on_each_member's_sign": {"agree": 7, "disagree": 0}, "on_each_pair's_order": {"agree": 19, "disagree": 0, "too_close_to_tell": 2}, "mean_difference": 0.181, "mean_absolute_difference_as_percent_of_the_mean_size": 20.6, "mean_absolute_difference_in_changes_between_members_as_percent_of_their_mean_size": 24.3}, "ωB97M-V against r²SCAN+rVV10": {"on_each_member's_sign": {"agree": 7, "disagree": 0}, "on_each_pair's_order": {"agree": 21, "disagree": 0}, "mean_difference": 0.0314, "mean_absolute_difference_as_percent_of_the_mean_size": 7.5, "mean_absolute_difference_in_changes_between_members_as_percent_of_their_mean_size": 17.2}, "RPBE against r²SCAN+rVV10": {"on_each_member's_sign": {"agree": 2, "disagree": 2, "too_close_to_tell": 3}, "on_each_pair's_order": {"agree": 10, "disagree": 10, "too_close_to_tell": 1}, "mean_difference": 0.91, "mean_absolute_difference_as_percent_of_the_mean_size": 103.4, "mean_absolute_difference_in_changes_between_members_as_percent_of_their_mean_size": 117.8}}}, {"quantity": "the reaction energy, in eV", "methods_and_checks": ["A model of a step in thermal atomic layer etching. Materials and reagents are varied systematically, so this pair needn't be a known or workable etch. A star marks what is bound to the surface. Each gas is the one written molecule, though some would condense or form dimers, as those of Al and Ga do strongly. Plane-wave PAW DFT on slabs in the DFT code, with no zero-point terms. A learned potential proposed the structures, r²SCAN+rVV10 converged them, and any other method is a single point on those. This sort missed our check against the temperatures at which chlorosilanes begin to exchange Cl for F on fluoride powders, which tests only an order. Over 14 cases, the path's highest point over the free reagent in r²SCAN+rVV10 put 16 of 22 like pairs (73%) in the measured order, where the mark was 75% and chance gives 50%. No other reagent or sort of surface was tested. Si(CH₃)₄, which doesn't react, lay above SiCl₄ on 5 of the 5 fluorides that have both values, where the mark was 5 of 6. No single step's measured barrier was found. RPBE has no dispersion term, so can put a state that dispersion binds, as it does a large adsorbed molecule, far too high. The methods' agreement is therefore also counted without it. A search with twice the effort and another seed led DFT to a highest saddle or a product over 0.1 eV lower in 8 of 28 repeated cases (by up to 1.19 eV), and to another sort of outcome in 3. On bare oxides alone, it found a lower one in 4 of 7. "], "members": [{"member": "Br", "note": "F* + HBr → Br* + HF.", "r²SCAN+rVV10": -0.23, "HSE06-D3(BJ)": -0.43, "rev-vdW-DF2": -0.15, "RPBE": 0.04, "ωB97M-V": -0.3}, {"member": "CF₃COO", "note": "F* + CF₃COOH → CF₃COO* + HF. Its own record lists a doubt.", "r²SCAN+rVV10": -0.27, "HSE06-D3(BJ)": -0.25, "rev-vdW-DF2": -0.15, "RPBE": 0.45, "ωB97M-V": -0.32}, {"member": "Cl", "note": "F* + HCl → Cl* + HF.", "r²SCAN+rVV10": -0.15, "HSE06-D3(BJ)": -0.3, "rev-vdW-DF2": -0.11, "RPBE": 0.06, "ωB97M-V": -0.22}, {"member": "HCOO", "note": "F* + HCOOH → HCOO* + HF. Its own record lists a doubt.", "r²SCAN+rVV10": 0.0, "HSE06-D3(BJ)": -0.05, "rev-vdW-DF2": 0.06, "RPBE": 0.41, "ωB97M-V": -0.06}, {"member": "I", "note": "F* + HI → I* + HF. Its own record lists a doubt.", "r²SCAN+rVV10": -0.15, "HSE06-D3(BJ)": -0.43, "rev-vdW-DF2": -0.05, "RPBE": 0.17, "ωB97M-V": -0.23}, {"member": "acac", "note": "F* + Hacac → acac* + HF. acac is acetylacetonate. The surface after is in the lowest form that was found with the ligand on that atom, and not the path's own. Its own record lists a doubt.", "r²SCAN+rVV10": -0.02, "rev-vdW-DF2": 0.06, "RPBE": 0.73, "HSE06-D3(BJ)": -0.16, "ωB97M-V": -0.13}, {"member": "hfac", "note": "F* + Hhfac → hfac* + HF. hfac is hexafluoroacetylacetonate. Its own record lists a doubt.", "r²SCAN+rVV10": -0.36, "HSE06-D3(BJ)": -0.39, "rev-vdW-DF2": -0.19, "RPBE": 0.59, "ωB97M-V": -0.43}], "agreement": {"margin": 0.03, "all methods but RPBE": {"on_each_member's_sign": {"agree": 5, "disagree": 2}, "on_each_pair's_order": {"agree": 13, "disagree": 6, "too_close_to_tell": 2}}, "all methods": {"on_each_member's_sign": {"agree": 0, "disagree": 7}, "on_each_pair's_order": {"agree": 8, "disagree": 11, "too_close_to_tell": 2}}, "HSE06-D3(BJ) against r²SCAN+rVV10": {"on_each_member's_sign": {"agree": 5, "disagree": 0, "too_close_to_tell": 2}, "on_each_pair's_order": {"agree": 13, "disagree": 5, "too_close_to_tell": 3}, "mean_difference": -0.119, "mean_absolute_difference_as_percent_of_the_mean_size": 73.7, "mean_absolute_difference_in_changes_between_members_as_percent_of_their_mean_size": 80.7}, "rev-vdW-DF2 against r²SCAN+rVV10": {"on_each_member's_sign": {"agree": 5, "disagree": 0, "too_close_to_tell": 2}, "on_each_pair's_order": {"agree": 18, "disagree": 0, "too_close_to_tell": 3}, "mean_difference": 0.0929, "mean_absolute_difference_as_percent_of_the_mean_size": 55.1, "mean_absolute_difference_in_changes_between_members_as_percent_of_their_mean_size": 31.9}, "ωB97M-V against r²SCAN+rVV10": {"on_each_member's_sign": {"agree": 5, "disagree": 0, "too_close_to_tell": 2}, "on_each_pair's_order": {"agree": 18, "disagree": 0, "too_close_to_tell": 3}, "mean_difference": -0.0729, "mean_absolute_difference_as_percent_of_the_mean_size": 43.2, "mean_absolute_difference_in_changes_between_members_as_percent_of_their_mean_size": 13.3}, "RPBE against r²SCAN+rVV10": {"on_each_member's_sign": {"agree": 0, "disagree": 5, "too_close_to_tell": 2}, "on_each_pair's_order": {"agree": 9, "disagree": 9, "too_close_to_tell": 3}, "mean_difference": 0.519, "mean_absolute_difference_as_percent_of_the_mean_size": 307.6, "mean_absolute_difference_in_changes_between_members_as_percent_of_their_mean_size": 215.7}}}]}